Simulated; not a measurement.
{"formula": "CoPt", "space_group": "R-3m", "property": "relaxed structure and formation energy", "method": {"name": "r²SCAN", "program": "dft", "known_error": "On magnetic metals in our tests, it missed measured formation enthalpies by 0.08 eV per atom and volumes by 2% on average. Its competing phases and elements may have used any of our builds. Put on one zero, their energies agreed within 0.13 meV per atom in nine of ten, but about one magnetic run in fifty ended in another state."}, "notes": ["A learned potential took the relaxation's first steps, and DFT finished it. No distortion of lower symmetry was looked for, except any that an order of spins or orbitals brings, so the crystal may be unstable against one.", "The values with spin–orbit coupling rest on a further run, with no atom moved and the spins started along c. All the others leave it out.", "The hull is built from a list of measured and predicted phases of these elements, in the same method. Most of those were relaxed by a learned potential and then loosely by DFT, which in a few left the potential's cell as it was.", "In our tests the cohesive energies of 22 transition metals missed by 0.4 eV per atom on average, and a compound carries its elements' errors in proportion.", "The states at the Fermi level are averaged over about 0.1 eV.", "The formation energy is relative to ferromagnetic fcc Co (lower in r²SCAN than its usual form) and fcc Pt.", "r²SCAN puts the magnetic metals Cr, Fe and Co too low in energy beside many of their compounds, so one that has been made can seem unstable, most of all where that element is among its competing phases. In our tests, the formation energies of CoSb, Co₂P, Zr₂Co, HfCo₂, FeGe, FeSi and Cr₃Si lay about 0.1 to 0.2 eV per atom above measured ones, but those of Pt's alloys with Cr or Fe (CrPt₃, FePt, FePt₃ and Fe₃Pt) lay about as far below.", "r²SCAN can give a metal moments that are too large, or that the real one lacks, and can choose the wrong order."], "structure": {"cell": {"a": 2.68, "c": 25.781}, "sites": [["Co", "6c", 0, 0, 0.1304], ["Pt", "6c", 0, 0, 0.3811]], "relaxed_in": "r²SCAN", "before_relaxation": {"source": "a calculated one from the Alexandria database", "space_group": "R-3m", "cell": {"a": 2.703, "c": 25.847}, "sites": [["Co", "6c", 0, 0, 0.1303], ["Pt", "6c", 0, 0, 0.381]]}}, "values": {"formation_energy_eV_per_atom": -0.016, "energy_above_hull_meV_per_atom": 122, "cohesive_energy_eV_per_atom": 5.22, "band_gap_eV": 0.0, "states_at_fermi_level_per_eV_per_atom": 0.81, "unenhanced_sommerfeld_coefficient_mJ_per_K2_per_mol_of_atoms": 1.9, "density_g_per_cm3": 15.78, "volume_Å3_per_atom": 13.37, "magnetic_order": "ferromagnetic", "kind_of_order_is_decided_in_this_method": true, "net_moment_μB_per_formula_unit": 2.22, "formation_energy_with_spin_orbit_eV_per_atom": -0.007, "band_gap_with_spin_orbit_eV": 0.0, "states_at_fermi_level_with_spin_orbit_per_eV_per_atom": 0.84, "dimensions_of_bonding": 3, "is_polar": false, "nearest_neighbours_Å": {"Co–Co": 2.43, "Co–Pt": 2.63}, "neighbours": {"Co": "9 Co (3 at 2.43 and 6 at 2.68 Å) and 3 Pt at 2.63 Å [cuboctahedron]", "Pt": "3 Co at 2.63 Å and 9 Pt (6 at 2.68 and 3 at 2.91 Å) [cuboctahedron]"}, "lowest_mixture_of_other_formulas": [{"formula": "CoPt2", "space_group": "I4/mmm", "share_of_atoms": 0.6, "formation_energy_eV_per_atom": -0.152, "structure_is_from": "Alexandria"}, {"formula": "Co3Pt", "space_group": "P6_3/mmc", "share_of_atoms": 0.4, "formation_energy_eV_per_atom": -0.117, "structure_is_from": "the Materials Project"}], "energy_above_that_mixture_meV_per_atom": 122}, "measured": ["Measured on CoPt (P4/mmm): band gap 0 eV (metallic, no gap).", "Measured on PtCo (P4/mmm): density 15.5 g/cm³ (permanent magnet grade).", "Measured on PtCo (phase not stated): density 15.74 g/cm³ (annealed, partially ordered).", "Measured on CoPt (P4/mmm): formation enthalpy -0.13 eV/atom (thermochemical compilation).", "Measured on CoPt (P4/mmm): formation enthalpy -26.8 kJ/mol (ordered).", "Measured on CoPt (P4/mmm): formation enthalpy -25 kJ/mol (thermochemical compilation).", "Measured on CoPt (P4/mmm): saturation moment per atom 1.2 μB (magnetization).", "Measured on CoPt (tetragonal, P4/mmm): saturation moment per atom 1.18 μB.", "Measured on CoPt (L1_0, P4/mmm): saturation moment per atom 0.95 μB (sample only partially ordered, neutron diffraction).", "Measured on CoPt (P4/mmm): volume 13.34 Å³/atom (diffraction)."], "notes_on_the_results": {"notes": ["Another structure of this formula, a measured one (COD 1525472) in space group P4/mmm, lies 120 meV per atom below the crystal. That structure has a formation energy of −0.136 eV per atom and 13.3 Å³ per atom, and is listed with 2 atoms in its primitive cell. On its own mesh of k-points, that structure's gap is zero in r²SCAN."]}, "run_times": {"relaxation_and_ground_state": ["The learned potential PET-OMat, first guess at the structure, which DFT may not use (4 atoms): 7 s on 4 vCPUs (Intel Xeon).", "r²SCAN single point, 8 runs: from 8 s (4 atoms, 196 k-points, spin-polarised) to 25 s (8 atoms, 512 k-points, spin-polarised, light settings) on 4 vCPUs (Intel Xeon), summing to 2.2 min.", "r²SCAN single point, 10 runs (spin-polarised): from 6 s (8 atoms, 512 k-points, light settings) to 74 s (16 atoms, 480 k-points) on 16 vCPUs, summing to 4.3 min.", "r²SCAN relaxation, 2 runs (4 atoms, 784 k-points, spin-polarised, 7 steps): 23 to 36 s each on 4 vCPUs (Intel Xeon).", "r²SCAN relaxation, 8 runs (spin-polarised): from 6 s (8 atoms, 392 k-points, 6 steps) to 62 s (8 atoms, 2,700 k-points, 5 steps) on 16 vCPUs, summing to 4.9 min.", "r²SCAN single point with band energies (4 atoms, 5,400 k-points, bands at 438 k-points, spin-polarised): 13 s on 16 vCPUs (AMD EPYC).", "r²SCAN single point with density of states (4 atoms, 2,646 k-points, spin-polarised): 24 s on 16 vCPUs (Intel Xeon).", "r²SCAN+SOC single point with density of states (4 atoms, 2,646 k-points): 72 s on 16 vCPUs (Intel Xeon).", "Together these used 3.1 vCPU-hours."]}}